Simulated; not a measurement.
{"formula": "Y2PdAl8", "space_group": "P4/mmm", "property": "orbital make-up of the electronic states", "method": {"name": "r²SCAN, with Löwdin's projections of the states", "program": "our DFT code", "known_error": "In our tests on 61 crystals, our DFT code and VASP agreed within 0.05 eV on a centre and 1 point on a share nine times in ten, but another choice of orbitals often changes a share by 10 to 60% of itself, and typically moves a centre by 0.1 eV, or by 0.3 for an early metal's d and 0.7 for a metal's p."}, "notes": ["Our DFT code projects the states on free atoms' orbitals, made orthogonal by Löwdin's method, and our own script averages over energy, so counts and shares are approximate.", "A shell's centre is the mean energy of the middle 80% of its filled states, over all its element's atoms, and its marks are the means around their 10% and 90% points. Its count includes its share of the bonds, so a formally empty shell has one too.", "Energies are from the Fermi level, and states are counted down to −12 eV, or −17 for Y 4d and Al 3p. A shell may have gaps between its marks, so its centre is a mean and needn't be a level. Weight in a distant band can pull a mark far out, and the centre too.", "Densities of states are of both spins, and are converged to about 5%, except beside narrow peaks and in dips. Those at the Fermi level are averaged over about 0.1 eV, so beside a steep edge they take in its tail.", "The rest of the states lies in shells that aren't named, such as most elements' outer s, or in no orbital, as between the atoms. Most metals' empty p shells aren't projected on, so their neighbours' counts and shares take in part of that weight.", "The d shell of Y is wide enough to take in part of the neighbours' states, so its weight in the filled states and at the Fermi level can be too high."], "values": {"filled_shells": {"Y 4d": {"electrons_per_atom": 2.7, "centre_eV": -2.61, "lower_mark_eV": -5.9, "upper_mark_eV": -0.6}, "Pd 4d": {"electrons_per_atom": 9.3, "centre_eV": -4.95, "lower_mark_eV": -6.2, "upper_mark_eV": -3.3}, "Al 3p": {"electrons_per_atom": 2.0, "centre_eV": -3.44, "lower_mark_eV": -7.3, "upper_mark_eV": -1.0}}, "states_at_the_fermi_level_per_eV_per_atom": 0.26, "mean_states_per_eV_per_atom_in_ranges_from_the_fermi_level": {"−1.5 to 0 eV": 0.3, "−0.3 to 0 eV": 0.26, "0 to 0.3 eV": 0.28, "0 to 1.5 eV": 0.38}, "shares_at_the_fermi_level_percent": {"Al 3p": 52, "Y 4d": 29, "Pd 4d": 4, "the rest": 15}, "states_at_the_fermi_level_per_eV_per_atom_of_its_element": {"Y 4d": 0.43, "Pd 4d": 0.11, "Al 3p": 0.19}}, "structure": {"cell": {"a": 4.285, "c": 11.123}, "sites": [["Y", "2g", 0, 0, 0.3115], ["Pd", "1a", 0, 0, 0], ["Al", "2e", 0, 0.5, 0.5], ["Al", "2h", 0.5, 0.5, 0.3034], ["Al", "4i", 0, 0.5, 0.1243]], "relaxed_in": "r²SCAN", "starting_structure": "a calculated one from the Alexandria database"}, "ground_state": {"method": "r²SCAN", "program": "our DFT code", "energy_above_hull_meV_per_atom": 33, "magnetic_order": "none"}, "notes_on_the_results": {"notes": ["Within 1.5 eV of the Fermi level the density of states, per eV and atom and averaged over about 0.1 eV, is highest (0.55) at +1.05 eV. Within 1.5 eV of the Fermi level it is lowest (0.26) at −0.15 eV."]}, "run_times": {"this_property": ["Our DFT code, r²SCAN single point with density of states (11 atoms, 256 k-points, 1,350-point k-mesh for the density of states): 11 s on 16 vCPUs (AMD EPYC)."]}}